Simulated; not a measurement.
{"film": "amorphous Na₂Si₂O₅", "guest": "Re", "method": "Plane-wave PAW DFT in our DFT code, at Γ, in fixed periodic cells with one added atom of the guest. Many starts were proposed by a learned potential, and r²SCAN found every structure here, with a cutoff of 330 eV, coarse grids and a held total spin. Energies are single points at those structures, with a free spin and the program's search for lower electronic states, in r²SCAN, r²SCAN+rVV10 and PBEsol at 570 eV, and in HSE06 and DD-PBE0 at 510 eV. (The cutoffs are smooth, and the program's warnings quote their upper ends, 10% higher.) Another method may prefer another site, spin or path than r²SCAN's. DD-PBE0 is PBE0 with 1/ε∞ of exact exchange, here 0.44. A full shell with a wide gap was tested for a magnetic state only in r²SCAN. There is no spin–orbit coupling, and no thermal or zero-point term. A cell's highest filled and lowest empty Kohn–Sham levels are given where they lie at the guest, shifted for its images, which can put them outside the gap.", "cells": "The film is modelled by 6 periodic cells, with no surface, which were chosen from 8 for a low energy, a wide gap and few dangling bonds. First the learned potential PET-MAD-S 1.6 quenched them from the melt at a median rate of about 70 K/ps, with springs to keep hot anions from pairing. r²SCAN, in an earlier build of our DFT code, then aged each by keeping whichever of over 100 local disturbances lowered it, and r²SCAN+rVV10 relaxed it to zero stress. This record uses 2 of them.", "check_against_measurements": "We found no measured energy of solution or charge level to check these against. Ten ions' bonds in silica, two silicate glasses and As₂Se₃ were a mean of 3.7% from those in X-ray absorption, and mostly too long, which missed our mark of 3%. The measured ions have compensating charges nearby, which these lack, and six are in a glass of another composition.", "known_errors": "Cells scatter by a median 0.14 eV, and in 10 trials another seed's first search moved the stablest energy by a mean of 0.15 eV (each about 6% of a typical one), and at worst by 0.65 eV. In cells four times as large, 9 energies at charge +1 moved by a mean of 0.02 eV (about 1%), 16 at +2 by 0.10 eV (2%), and 10 at higher charges by 0.25 eV (5%), and at worst by 0.53 eV. About a tenth of charged sites have a potential that is centred away from the guest, and can be further off. VASP's r²SCAN, at the same structures, differed from 21 energies of solution by a mean of 0.04 eV (1.5%). A search twice as hard found a site over 0.1 eV lower for 16 of 81 charges, and ended that much higher for 3. Real films have rarer and deeper sites, and other defects, than a few small cells do, and their density may differ.", "film_alone": {"atoms_in_a_cell": {"Na": 24, "O": 60, "Si": 24}, "density_g_per_cm3": 2.49, "r²SCAN_permittivity_at_Γ_as_a_median_of_three_cells": {"static": 5.92, "optical": 2.27}, "gap_at_Γ_eV": {"r²SCAN": 4.28, "r²SCAN+rVV10": 4.16, "PBEsol": 3.69, "HSE06": 5.36, "DD-PBE0": 8.0}}, "definitions": "An energy of solution is that of moving one atom from its own crystal (hcp Re, relaxed in each semilocal method on a dense mesh), or from the vacuum, to the lowest site found in a cell. Any electrons go to or from the middle of that method's gap. A real contact sets another Fermi level, and each eV higher adds the charge × 1 eV, so a negative energy needn't mean that the metal dissolves. A charge is the whole cell's, and needn't be the guest's oxidation state. Its images are corrected by Kumagai and Oba's scheme. Charges from 0 to +3 were tried. A learned potential relaxed over 100 starts in a cell, in its voids and its bonds, and at each charge r²SCAN relaxed the lowest few and some others. In cell 1 r²SCAN also started from low sites found there for Ru and Ir. In cell 2 r²SCAN also started from low sites found there for Mo, Mn and Ti. The guest replaces no atom, so a slow reaction with the film could end lower. A charge has values only if r²SCAN leaves no loose electron, hole or spin in the film in at least half of the cells, though the film's own bonds may take up or give a pair of electrons. A level under 0 or over the gap lies in a band. Two of the film's atoms count as bonded up to 0.33 Å over their covalent radii's sum, unless both are Si, Ge, B or P and they share two or more N, O or C neighbours. A bond is listed as broken or made only if their distance also changes by over 0.5 Å, and a metal's contacts with metals, Si or Ge aren't listed.", "stablest_charge_at_mid-gap": {"r²SCAN": "+2", "r²SCAN+rVV10": "+2", "PBEsol": "+2", "HSE06": "+2", "DD-PBE0": "+3"}, "its_mean_energy_of_solution_eV": {"from_its_crystal": {"r²SCAN": 3.08, "r²SCAN+rVV10": 3.0, "PBEsol": 3.78}, "from_the_free_atom": {"r²SCAN": -4.42, "r²SCAN+rVV10": -4.96, "PBEsol": -5.01, "HSE06": -4.45, "DD-PBE0": -5.06}}, "references'_moments_μB": {"the_free_atom": 5.0}, "mean_charge_levels_over_the_valence_edge_eV": {"r²SCAN": {"+3/+2": 1.44, "+2/0": 2.95}, "r²SCAN+rVV10": {"+3/+2": 1.43, "+2/0": 2.94}, "PBEsol": {"+3/+2": 1.15, "+2/+1": 2.25, "+1/0": 2.44}, "HSE06": {"+3/+2": 2.36, "+2/0": 3.91}, "DD-PBE0": {"+3/+2": 4.08, "+2/0": 5.89}}, "methods_agree_on": {"the_stablest_charge": false, "the_sign_from_its_crystal": true, "the_sign_from_the_free_atom": true}, "by_charge": {"0": {"mean_from_its_crystal_eV": {"r²SCAN": 4.71, "r²SCAN+rVV10": 4.72, "PBEsol": 4.78}, "mean_from_the_free_atom_eV": {"r²SCAN": -2.79, "r²SCAN+rVV10": -3.24, "PBEsol": -4.01, "HSE06": -1.99, "DD-PBE0": -1.21}, "r²SCAN_lowest_sites": {"cell 1": {"from_its_crystal_eV": 4.63, "film's_bonds_changed": {"broken": {"Na–O": 10, "Si–O": 2}, "made": {"Na–O": 9, "Si–O": 1}}, "neighbours_Å": "O 1.83, O 1.93, Si 2.45, Si 2.49, O 2.59", "guest's_Bader_charge_e": 0.7, "cell's_moment_μB": 1.0, "guest's_Hirshfeld_moment_μB": 0.75, "highest_filled_level": {"over_the_film's_valence_edge_eV": 2.15, "share_on_the_guest": 0.59}, "lowest_empty_level": {"over_the_film's_valence_edge_eV": 3.21, "share_on_the_guest": 0.57}, "atoms_within_3.6_Å_of_the_guest_xyz": "O -0.79 -0.82 -1.44; O 1.64 0.47 0.91; Si 0.31 2.12 -1.19; Si -1.78 0.19 1.74; O 0.63 -2.38 0.81; Si 1.98 2.15 0.93; Na -1.32 -2.88 -0.25; Na -2.55 1.10 -1.59; O 1.90 2.48 -0.72; O -1.02 0.28 3.15; O 0.50 1.71 -2.81; O -2.84 -1.07 1.54; O 0.83 2.91 1.74"}, "cell 2": {"from_its_crystal_eV": 4.79, "film's_bonds_changed": {"broken": {"Na–O": 7, "Si–O": 3}, "made": {"Na–O": 5, "Si–O": 1}}, "neighbours_Å": "O 1.78, O 2.08, O 2.19, Si 2.35, Si 2.44", "guest's_Bader_charge_e": 0.77, "cell's_moment_μB": 1.0, "guest's_Hirshfeld_moment_μB": 0.67, "highest_filled_level": {"over_the_film's_valence_edge_eV": 2.85, "share_on_the_guest": 0.55}, "atoms_within_3.6_Å_of_the_guest_xyz": "O 1.02 -0.85 1.19; O -1.96 -0.65 -0.24; O -1.09 1.73 -0.78; Si 1.29 -1.03 -1.67; Si 1.39 1.96 -0.43; O -1.01 1.10 2.45; Na 1.47 1.09 2.28; Na 0.89 -3.04 0.69; Na -2.95 1.18 0.71; O 0.49 -0.63 -3.16; Si -2.73 -0.96 -1.62; O 0.56 3.28 0.41; Si -1.02 3.20 -0.13; O 1.07 -2.78 -1.71; Na -0.42 1.81 -2.93; O 1.60 2.43 -1.94; O 2.84 2.01 0.45; O 2.88 -0.88 -1.90"}}}, "+1": {"mean_from_its_crystal_eV": {"r²SCAN": 4.21, "r²SCAN+rVV10": 4.18, "PBEsol": 4.18}, "mean_from_the_free_atom_eV": {"r²SCAN": -3.29, "r²SCAN+rVV10": -3.78, "PBEsol": -4.6, "HSE06": -2.8, "DD-PBE0": -2.27}, "r²SCAN_lowest_sites": {"cell 1": {"from_its_crystal_eV": 4.22, "charge_correction_in_that_eV": 0.25, "film's_bonds_changed": {"broken": {"Na–O": 10, "Si–O": 2}, "made": {"Na–O": 9}}, "neighbours_Å": "O 1.70, O 1.88, Si 2.47, O 2.47, Si 2.54", "guest's_Bader_charge_e": 0.88, "cell's_moment_μB": 0, "highest_filled_level": {"over_the_film's_valence_edge_eV": 0.4, "share_on_the_guest": 0.65}, "lowest_empty_level": {"over_the_film's_valence_edge_eV": 2.39, "share_on_the_guest": 0.6}, "atoms_within_3.6_Å_of_the_guest_xyz": "O -0.85 -0.67 -1.31; O 1.61 0.53 0.82; Si -1.84 0.23 1.64; O 0.55 -2.32 0.67; Si 0.33 2.12 -1.37; Si 2.05 2.20 0.70; O -1.06 0.33 3.03; O 1.95 2.39 -0.98; Na -1.33 -2.94 -0.55; O 0.35 1.59 -2.95; O -2.88 -1.03 1.44; Na -2.64 1.05 -1.85; O 0.92 3.08 1.39"}, "cell 2": {"from_its_crystal_eV": 4.2, "charge_correction_in_that_eV": 0.23, "film's_bonds_changed": {"broken": {"Na–O": 10, "Si–O": 3}, "made": {"Na–O": 9, "Si–O": 1}}, "neighbours_Å": "O 1.71, O 2.05, O 2.10, Si 2.44, Si 2.47, O 2.52", "guest's_Bader_charge_e": 1.13, "cell's_moment_μB": 0, "highest_filled_level": {"over_the_film's_valence_edge_eV": 0.83, "share_on_the_guest": 0.65}, "lowest_empty_level": {"over_the_film's_valence_edge_eV": 2.42, "share_on_the_guest": 0.58}, "atoms_within_3.6_Å_of_the_guest_xyz": "O 1.06 -0.77 1.11; O -1.89 -0.67 -0.46; O -1.03 1.62 -0.85; Si 1.39 1.96 -0.44; Si 1.29 -1.09 -1.81; O -1.14 0.85 2.08; Na -3.02 1.09 0.55; Na 0.82 -3.13 0.51; O 0.43 -0.61 -3.21; O 0.52 3.25 0.33; Si -1.03 3.15 -0.29; Si -2.70 -0.96 -1.82; O 1.56 2.34 -1.98; O 2.84 1.97 0.38; O 1.06 -2.80 -1.85; Na 2.83 0.28 2.19; Na -0.45 1.82 -3.06"}}}, "+2": {"mean_from_its_crystal_eV": {"r²SCAN": 3.08, "r²SCAN+rVV10": 3.0, "PBEsol": 3.78}, "mean_from_the_free_atom_eV": {"r²SCAN": -4.42, "r²SCAN+rVV10": -4.96, "PBEsol": -5.01, "HSE06": -4.45, "DD-PBE0": -4.98}, "r²SCAN_lowest_sites": {"cell 1": {"from_its_crystal_eV": 2.9, "charge_correction_in_that_eV": 0.88, "film's_bonds_changed": {"broken": {"Na–O": 21, "Si–O": 1}, "made": {"Na–O": 22, "Si–O": 1}}, "neighbours_Å": "O 1.99, O 2.02, O 2.07, O 2.11, Na 3.10", "guest's_Bader_charge_e": 1.26, "cell's_moment_μB": 3.0, "guest's_Hirshfeld_moment_μB": 2.49, "highest_filled_level": {"over_the_film's_valence_edge_eV": 1.55, "share_on_the_guest": 0.69}, "atoms_within_3.6_Å_of_the_guest_xyz": "O -0.33 1.90 -0.46; O -2.02 -0.11 -0.04; O 2.01 0.50 -0.03; O -0.02 -2.07 0.40; Si -2.78 0.37 1.32; Na 0.50 0.64 2.99; Si 0.10 2.47 -1.91; Na 1.48 -2.48 -1.22; Si 2.52 1.91 -0.65; Na -2.16 -2.31 -0.69; O -1.95 0.53 2.66; O 1.73 2.18 -2.11; Si 0.05 -3.16 1.56; O -0.67 1.63 -3.13"}, "cell 2": {"from_its_crystal_eV": 3.26, "charge_correction_in_that_eV": 0.89, "film's_bonds_changed": {"broken": {"Na–O": 28, "Si–O": 1}, "made": {"Na–O": 27, "Si–O": 1}}, "neighbours_Å": "O 2.01, O 2.02, O 2.03, O 2.04, Na 3.32", "guest's_Bader_charge_e": 1.25, "cell's_moment_μB": 3.0, "guest's_Hirshfeld_moment_μB": 2.45, "highest_filled_level": {"over_the_film's_valence_edge_eV": 1.23, "share_on_the_guest": 0.63}, "atoms_within_3.6_Å_of_the_guest_xyz": "O -1.69 0.62 -0.90; O -0.24 -1.77 -0.93; O 0.47 1.83 0.73; O 1.52 -0.76 1.13; Si 1.58 2.67 -0.09; Na -1.43 -2.67 0.79; Si 1.39 -1.56 2.51; Na -2.33 0.39 2.34; Si -0.41 -2.24 -2.48; Na 2.15 -2.51 -0.67; O 1.18 2.78 -1.71; Na -0.98 1.92 -2.80; Si -3.23 0.71 -1.27"}}}, "+3": {"mean_from_its_crystal_eV": {"r²SCAN": 3.78, "r²SCAN+rVV10": 3.65, "PBEsol": 4.47}, "mean_from_the_free_atom_eV": {"r²SCAN": -3.72, "r²SCAN+rVV10": -4.31, "PBEsol": -4.31, "HSE06": -4.13, "DD-PBE0": -5.06}, "r²SCAN_lowest_sites": {"cell 1": {"from_its_crystal_eV": 3.77, "charge_correction_in_that_eV": 2.21, "film's_bonds_changed": {"broken": {"Na–O": 21, "Si–O": 1}, "made": {"Na–O": 20, "Si–O": 1}}, "neighbours_Å": "O 1.97, O 2.01, O 2.04, O 2.08, Na 3.32", "guest's_Bader_charge_e": 1.82, "cell's_moment_μB": 4.0, "guest's_Hirshfeld_moment_μB": 3.24, "highest_filled_level": {"over_the_film's_valence_edge_eV": -0.14, "share_on_the_guest": 0.59}, "lowest_empty_level": {"over_the_film's_valence_edge_eV": 1.3, "share_on_the_guest": 0.68}, "atoms_within_3.6_Å_of_the_guest_xyz": "O -0.31 1.88 -0.49; O -1.99 -0.17 -0.24; O 1.98 0.49 -0.01; O 0.03 -2.05 0.34; O -1.69 0.45 2.37; Si -2.72 0.30 1.16; Si 0.14 2.45 -1.95; Si 2.56 1.87 -0.66; Na 1.53 -2.64 -1.27; Na 0.58 0.56 3.22; Na -2.15 -2.44 -0.77; O 1.76 2.12 -2.12; Si 0.11 -3.15 1.51; O -0.63 1.56 -3.13"}, "cell 2": {"from_its_crystal_eV": 3.8, "charge_correction_in_that_eV": 2.04, "film's_bonds_changed": {"broken": {"Na–O": 32, "Si–O": 1}, "made": {"Na–O": 32, "Si–O": 1}}, "neighbours_Å": "O 2.01, O 2.03, O 2.03, O 2.07, O 2.37, Na 3.38", "guest's_Bader_charge_e": 1.83, "cell's_moment_μB": 4.0, "guest's_Hirshfeld_moment_μB": 3.14, "highest_filled_level": {"over_the_film's_valence_edge_eV": -0.07, "share_on_the_guest": 0.6}, "lowest_empty_level": {"over_the_film's_valence_edge_eV": 2.06, "share_on_the_guest": 0.53}, "atoms_within_3.6_Å_of_the_guest_xyz": "O -1.70 0.75 -0.77; O 1.52 -0.80 1.08; O 0.67 1.81 0.61; O -0.36 -1.76 -1.03; O 0.85 0.15 -2.20; Si 0.24 -1.31 -2.49; Si 1.38 -1.50 2.53; Si 1.70 2.82 -0.15; Na -0.62 1.85 -2.70; Na -2.37 0.70 2.31; Na 3.43 0.46 0.67; Si -3.15 0.93 -1.39"}}}}, "doubts": ["The cells are too small for a higher charge, which may be stabler."], "run_times": ["the guest's starting places, by geometry alone, 2 runs: 9 s each on 4 vCPUs (AMD EPYC 9755).", "relaxations with a learned potential, and not DFT, 16 runs (109 atoms): 7 to 44 s each on one shared H100.", "relaxations at each charge, in r²SCAN at the searches' cutoff, in our DFT code, 2 runs (109 atoms): 302 to 308 s each on one H100.", "relaxations at each charge, in r²SCAN at the searches' cutoff, in our DFT code, 9 runs (109 atoms): 529 to 2,273 s each on 4 vCPUs (AMD EPYC 9755).", "relaxations of the film with the guest taken out, in r²SCAN at the searches' cutoff, in our DFT code, 6 runs (108 atoms): 244 to 738 s each on 4 vCPUs (AMD EPYC 9755).", "single points in r²SCAN, with the search for lower states, in our DFT code, 6 runs (108 atoms): 95 to 237 s each on 8 vCPUs (AMD EPYC 9755).", "single points in r²SCAN, then r²SCAN+rVV10, then PBEsol, with the search for lower states, in our DFT code, 10 runs (108 to 109 atoms): 43 to 368 s each on 8 vCPUs (AMD EPYC, AMD EPYC 9755).", "single points in HSE06, then DD-PBE0, with the search for lower states, in our DFT code, 2 runs (108 atoms): 13 to 14 s each on one H200.", "single points in HSE06, then DD-PBE0, with the search for lower states, in our DFT code, 8 runs (109 atoms): 31 to 64 s each on one H100.", "the free atom in r²SCAN, in our DFT code (1 atoms): 25 s on 8 vCPUs (AMD EPYC).", "the free atom in r²SCAN+rVV10, in our DFT code (1 atoms): 38 s on 8 vCPUs (AMD EPYC).", "the free atom in PBEsol, in our DFT code (1 atoms): 18 s on 8 vCPUs (AMD EPYC).", "the free atom in HSE06, in our DFT code (1 atoms): 29 s on 8 vCPUs (AMD EPYC).", "the free atom in DD-PBE0, in our DFT code (1 atoms): 51 s on 8 vCPUs (AMD EPYC 9755).", "the guest's own crystal, relaxed in r²SCAN, in our DFT code (2 atoms): 18 s on 8 vCPUs (AMD EPYC).", "the guest's own crystal, relaxed in r²SCAN+rVV10, in our DFT code (2 atoms): 19 s on 8 vCPUs (AMD EPYC).", "the guest's own crystal, relaxed in PBEsol, in our DFT code (2 atoms): 13 s on 8 vCPUs (AMD EPYC)."]}